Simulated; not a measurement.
{"material": "amorphous In₅₄Sn₃₂Ga₁₄ oxide", "nominal_atomic_percent": {"Ga": 5.26, "In": 20.3, "O": 62.41, "Sn": 12.03}, "how_its_cells_were_made": "The learned potential PET-MAD-S 1.6 cooled 6 melts of about 100 atoms (starting temperature 3600 to 4100 K) at 78 to 89 K/ps, with its pressure corrected to DFT's, to 45% of their starting temperature, and then to 300 K in a few ps. VASP, in r²SCAN+rVV10 without spin, then relaxed each glass's atoms and volume at 0 K. Springs kept the hot anions from pairing. So fast a quench leaves more disorder than a real glass has, and the composition may really crystallise or unmix.", "cell": "Number 2 of 6. One cell's values scatter about the glass's.", "atoms_in_the_cell": {"Ga": 6, "In": 20, "O": 63, "Sn": 12}, "structure": {"method": "A learned potential's quench, last relaxed in r²SCAN+rVV10 by our DFT code.", "cubic_cell_side_angstrom": 10.985, "positions_angstrom": {"Ga": [[8.57, 4.18, 4.63], [1.49, 7.75, 8.24], [10.94, 0.99, 5.15], [7.01, 1.29, 9.0], [9.8, 3.33, 1.71], [2.83, 0.96, 4.32]], "In": [[9.89, 2.57, 7.48], [1.39, 10.62, 7.42], [8.35, 3.92, 10.09], [6.36, 6.4, 4.24], [0.71, 7.73, 5.16], [1.85, 2.64, 1.73], [9.09, 7.07, 2.53], [6.16, 6.97, 0.77], [8.82, 9.4, 4.81], [6.08, 10.4, 6.0], [9.4, 9.49, 8.01], [3.84, 7.86, 6.2], [2.11, 10.44, 10.6], [0.95, 8.49, 1.96], [9.47, 6.28, 6.89], [2.05, 4.95, 7.72], [3.13, 7.49, 10.55], [5.02, 4.36, 10.04], [4.27, 2.1, 7.36], [4.95, 1.1, 1.17]], "O": [[8.86, 4.53, 8.12], [1.84, 3.86, 0.07], [0.32, 4.26, 2.45], [0.34, 9.2, 8.61], [7.97, 10.05, 6.71], [5.9, 0.83, 7.56], [6.08, 8.46, 10.14], [3.52, 0.32, 2.75], [6.28, 0.51, 10.49], [10.06, 5.21, 5.02], [5.03, 3.18, 0.82], [2.52, 8.3, 3.53], [3.17, 4.29, 3.07], [4.49, 6.11, 10.93], [0.57, 6.4, 7.14], [9.76, 0.18, 4.03], [10.0, 4.49, 0.17], [5.67, 8.44, 6.97], [3.19, 6.7, 7.87], [2.4, 4.01, 5.83], [6.12, 5.66, 8.53], [8.97, 2.8, 3.39], [2.73, 1.02, 8.22], [8.53, 0.02, 1.43], [9.95, 8.27, 6.18], [0.68, 3.44, 8.37], [0.4, 10.06, 0.76], [8.51, 7.51, 8.38], [8.05, 3.01, 6.05], [6.9, 5.06, 0.31], [3.0, 9.09, 1.05], [10.82, 2.76, 5.57], [7.52, 5.68, 5.89], [6.34, 1.85, 2.67], [2.8, 9.04, 9.23], [1.4, 6.46, 9.77], [5.62, 10.07, 1.59], [7.77, 7.81, 3.99], [5.12, 3.88, 6.58], [3.46, 3.55, 8.81], [10.82, 1.86, 1.19], [8.03, 5.21, 2.95], [6.48, 3.13, 8.97], [2.16, 6.55, 1.39], [1.58, 2.22, 3.7], [2.9, 1.36, 0.2], [5.85, 4.36, 3.74], [4.15, 1.87, 5.21], [8.77, 10.19, 9.95], [4.96, 7.31, 2.57], [7.81, 8.1, 1.16], [1.98, 8.71, 6.53], [8.8, 1.85, 9.21], [4.53, 9.49, 4.85], [0.59, 0.82, 9.7], [4.31, 6.2, 4.91], [7.12, 10.61, 4.19], [1.59, 0.11, 5.32], [1.5, 6.05, 4.27], [10.46, 0.51, 6.97], [10.52, 8.39, 3.53], [10.58, 7.06, 1.13], [8.15, 2.82, 0.91]], "Sn": [[7.22, 9.85, 0.3], [1.89, 2.4, 9.58], [0.67, 5.52, 0.43], [8.09, 0.99, 3.16], [6.66, 3.74, 1.94], [3.14, 6.32, 3.11], [10.05, 0.4, 0.04], [0.82, 4.15, 4.47], [6.96, 4.26, 7.24], [4.18, 3.91, 4.8], [4.18, 9.36, 2.82], [6.57, 7.56, 8.44]]}}, "density": {"method": "The volume that VASP's r²SCAN+rVV10 gave after the learned potential's quench.", "known_error": "It was 4% from the measured density (root mean square) in 45 oxide glasses and dense films.", "g_per_cm3": 6.45}, "thermal_conductivity": {"method": "Calculated by the harmonic theory of Allen and Feldman, in r²SCAN+rVV10 without spin, by our plane-wave PAW DFT code. That relaxed the cell's atoms again at its volume, to 0.003 eV/Å, and found its force constants by perturbation theory, at 500 eV and Γ. They were interpolated to 4×4×4 wavevectors, with the long-ranged forces of the Born charges. A mode's diffusivity sums its couplings to the others by the heat flux, and we gave that sum's delta function a Gaussian's standard deviation of 1 meV, which is four spacings of the lower half of the modes. The modes have Bose–Einstein statistics, and the structure is frozen at every temperature. Anharmonicity, the long free paths of sound waves, any electrons' heat and a film's interfaces are left out.", "known_error": "It usually reads low, and it failed its check on films. For about 55 bulk oxide glasses at room temperature, it gave a median 0.8 of the measured value, and 0.65 to 1.1 for eight in ten. About a quarter of those were measured as diffusivities, which we multiplied by our own heat capacities. For 19 oxide and nitride films the median was 0.8 too, but that range was 0.5 to 1.6, and it predicted the changes between one laboratory's films no better than assuming none. In–Zn and In–Ga–Zn oxides read 0.45 to 0.75, and no oxide of Hf or Zr could be checked. Other temperatures are nearly unchecked, and the cold values can be much lower still, as Si₃N₄'s was at 100 K.", "at_300_k_w_per_m_k": 0.759, "along_x_y_and_z_at_300_k_w_per_m_k": [0.743, 0.762, 0.772], "by_temperature_w_per_m_k": {"100 K": 0.424, "150 K": 0.558, "200 K": 0.65, "250 K": 0.714, "300 K": 0.759, "400 K": 0.813, "500 K": 0.843, "600 K": 0.86}}, "dielectric_response": {"method": "Perturbation theory in r²SCAN+rVV10 by our DFT code, on a shifted 2×2×2 mesh, with the ions' part from the harmonic modes at Γ. One soft mode can dominate that part in a cell.", "known_error": "These weren't themselves checked against measurements. In 356 oxide cells both constants were a median 2% above those of a method in VASP, whose static constant erred by about 25% against measured oxides. That one was 1.6 to 1.8 times too high for five of nine films with much La or Zr, and only 0.4 to 0.6 of the four highest measured constants, those of Nb₂O₅, SrTa₂O₆, LaLuO₃ and a bismuth borate.", "electronic_dielectric_constant": 4.18, "static_dielectric_constant": 13.6, "mean_born_charges_e": {"Ga": 2.96, "In": 3.27, "O": -2.09, "Sn": 4.03}}, "run_times": ["r²SCAN+rVV10 relaxation, perturbation theory with a field and Allen–Feldman sums in our DFT code (101 atoms): 690 s on 16 vCPUs (AMD EPYC)."]}